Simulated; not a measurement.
{"formula": "Ba4Cu3SnO9", "space_group": "Pm-3n", "property": "magnetic ground state among collinear orders", "method": {"name": "r²SCAN", "program": "dft", "known_error": "On insulators without a U in our tests, it told rightly whether a magnet has a net moment or is an antiferromagnet in 124 of 135, missed measured ordered moments by 0.4 μB on average, and gave an order to 9 of 22 that really have none. Its competing phases and elements may have used any of our builds. Put on one zero, their energies agreed within 0.13 meV per atom in nine of ten, but about one magnetic run in fifty ended in another state."}, "notes": ["The moments are spins alone, and a site's is that within a sphere whose radius is about 0.4 of its atom's shortest bond.", "A label such as O2 counts that element's sites, in the structure's order.", "The values with spin–orbit coupling rest on a further run, with no atom moved and the spins started along c. All the others leave it out."], "caution": "Some of these results are doubtful; see the notes after them.", "structure": {"cell": {"a": 7.978}, "sites": [["Ba", "8e", 0.25, 0.25, 0.25], ["Cu", "6b", 0, 0.5, 0.5], ["Sn", "2a", 0, 0, 0], ["O", "6c", 0.25, 0, 0.5], ["O", "12f", 0.2598, 0, 0]], "relaxed_in": "r²SCAN", "starting_structure": "a calculated one from the Materials Project"}, "values": {"magnetic_order": "antiferromagnetic", "kind_of_order_is_decided_in_this_method": true, "net_moment_μB_per_formula_unit": 0.0, "site_moments_μB": {"Cu": [0.49, -0.49], "O2": [0.04, -0.04]}, "with_spin_orbit": {"sizes_of_spin_moments_μB": {"Cu": 0.49}}, "without_it_on_the_same_k_points": {"sizes_of_spin_moments_μB": {"Cu": 0.49}}, "list_of_orders": [{"order": "the ground state's order (spins opposed in all of the bridged Cu–Cu pairs at 3.99 Å and 1/3 of the other Cu–Cu pairs at 3.99 Å)", "energy_meV_per_magnetic_atom": -72}, {"order": "spins opposed in all of the bridged Cu–Cu pairs at 3.99 Å and all of the other Cu–Cu pairs at 3.99 Å", "energy_meV_per_magnetic_atom": -61}, {"order": "spins opposed in all of the bridged Cu–Cu pairs at 3.99 Å and none of the other Cu–Cu pairs at 3.99 Å (0.5 μB on only 2/3 of the Cu)", "energy_meV_per_magnetic_atom": -45}, {"order": "parallel spins (0.2 μB on Cu)", "energy_meV_per_magnetic_atom": 0}]}, "ground_state": {"method": "r²SCAN", "program": "dft", "energy_above_hull_meV_per_atom": 35}, "notes_on_the_results": {"notes": ["By their coarse meshes of k-points, the list's energies can be several meV off.", "Spins are opposed in 2/3 of the Cu–Cu pairs at 3.99 Å and in 2/3 at 5.64 Å. The pairs that O bridges at over 140° are Cu–O–Cu at 3.99 Å (180°), all opposed.", "This is the lowest state found from 14 collinear starts. The list's distances and energies, per Cu, are from rougher runs with fewer k-points, on the structure relaxed from parallel spins. With the two compared states relaxed and with the full k-points, this state lies 74 meV per Cu below parallel spins. The list leaves out further states, from −11.2 up. In the list, the states at −45 and 0 are metals.", "Without a U, the gap in r²SCAN of a compound with moments on an open d shell can be several times too narrow."]}}